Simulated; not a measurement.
{"formula": "MgZnTe2", "space_group": "I-42d", "property": "Seebeck coefficient against doping and temperature", "of": {"carriers": "holes"}, "method": {"name": "Boltzmann equation at a constant relaxation time, on HSE06's bands with spin–orbit coupling, as our own script fitted them to its levels and r²SCAN's", "program": "The DFT code and BoltzTraP2 26.3.1"}, "notes": ["BoltzTraP2 interpolated the bands from 119 k-points that symmetry leaves distinct, and misses further points near the edges by about 2 meV.", "Each mass is that of one parabolic band with as many holes and the same conductivity or Seebeck coefficient.", "The values without an axis are for grains of all orientations side by side.", "While one sign of carrier conducts, the coefficient depends on how the relaxation time changes with energy, and not on its length. The second set of values has scattering in proportion to the density of states, which in doped crystals missed measurements by more, nearly always falling short, and sometimes had the wrong sign.", "The highest power factor is sought among the dopings of 10¹⁷ to 10²¹ per cm³ that give the coefficient the carriers' own sign, and leave the Fermi level within 0.5 eV of the gap.", "Doping only moves the Fermi level in the static crystal's bands, which is crude at 10²¹ per cm³. Phonon drag and polarons are left out, and whether the crystal can be so doped or so heated isn't calculated.", "The remaining notes are on the crystal's structure and ground state.", "The gap in r²SCAN+rVV10 is typically 20 to 30% too narrow, by our tests.", "With spin–orbit coupling a gap in r²SCAN+rVV10 is usually too narrow, so it needn't be nearer the real one than the gap without."], "caution": "Some of these results are doubtful; see the notes after them.", "values": {"net_doping_per_cm3": [1e+18, 1e+19, 1e+20, 1e+21], "seebeck_coefficient_microvolt_per_K": {"300 K": [496, 301, 127, 36], "600 K": [591, 394, 206, 72], "900 K": [650, 452, 259, 103]}, "seebeck_coefficient_with_scattering_by_density_of_states_microvolt_per_K": {"300 K": [429, 240, 87, 14], "600 K": [530, 334, 152, 31], "900 K": [586, 388, 198, 51]}, "seebeck_coefficient_by_axis_microvolt_per_K": {"a": {"300 K": [497, 301, 127, 36], "600 K": [591, 394, 206, 72], "900 K": [649, 451, 259, 102]}, "c": {"300 K": [494, 300, 128, 37], "600 K": [592, 394, 206, 72], "900 K": [651, 453, 261, 107]}}, "conductivity_over_relaxation_time_1e18_per_ohm_m_s": {"300 K": [0.043, 0.43, 4.2, 34], "600 K": [0.04, 0.4, 4.0, 34], "900 K": [0.038, 0.38, 3.7, 33]}, "conductivity_over_relaxation_time_by_axis_1e18_per_ohm_m_s": {"a": {"300 K": [0.042, 0.42, 4.1, 34], "600 K": [0.04, 0.4, 3.9, 33], "900 K": [0.038, 0.38, 3.7, 32]}, "c": {"300 K": [0.044, 0.43, 4.2, 36], "600 K": [0.041, 0.41, 4.0, 35], "900 K": [0.039, 0.39, 3.8, 34]}}, "fermi_level_below_the_valence_band_top_eV": {"300 K": [-0.08, -0.01, 0.07, 0.31], "600 K": [-0.22, -0.1, 0.04, 0.3], "900 K": [-0.38, -0.2, -0.01, 0.28]}, "conductivity_mass_in_electron_masses": {"300 K": [0.66, 0.66, 0.68, 0.82], "600 K": [0.7, 0.7, 0.71, 0.84], "900 K": [0.74, 0.74, 0.75, 0.86]}, "seebeck_mass_in_electron_masses": {"300 K": [1.0, 1.0, 1.1, 1.2], "600 K": [1.1, 1.1, 1.1, 1.2], "900 K": [1.1, 1.1, 1.1, 1.2]}, "highest_power_factor_over_relaxation_time_1e10_W_per_m_K2_s": {"300 K": 6.7, "600 K": 19, "900 K": 36}, "doping_at_that_power_factor_per_cm3": {"300 K": 1e+20, "600 K": 3e+20, "900 K": 6e+20}, "seebeck_coefficient_at_that_power_factor_microvolt_per_K": {"300 K": 127, "600 K": 125, "900 K": 129}, "gap_of_these_bands_eV": 2.52}, "structure": {"cell": {"a": 6.289, "c": 12.42}, "sites": [["Mg", "4a", 0, 0, 0], ["Zn", "4b", 0, 0, 0.5], ["Te", "8d", 0.2686, 0.25, 0.125]], "relaxed_in": "r²SCAN+rVV10", "starting_structure": "a calculated one from the Alexandria database"}, "ground_state": {"method": "r²SCAN+rVV10", "program": "dft", "energy_above_hull_meV_per_atom": 16, "magnetic_order": "none"}, "notes_on_the_results": {"notes": ["The bands are r²SCAN's, corrected by a fit to HSE06's own levels at 37 k-points. Near the edges the fit misses a point that is left out of it by about 3 meV, on average.", "The bands have a gap of 2.52 eV, against a gap of 2.23 eV in r²SCAN with spin–orbit coupling.", "Within 0.3 eV of their top, the valence bands have maxima at Γ (one valley, shared by 2 bands)."], "on_the_method": {"known_error": "In our only tests with gaps over 1 eV in r²SCAN, on three oxides and TiCoSb, whose gaps reach 2.2 eV, it fell short of all 14 measured coefficients, typically by a third."}}, "run_times": {"this_property": ["r²SCAN single point, 2 runs (8 atoms): 8 s (36 k-points) and 10 s (147 k-points) on 4 vCPUs (AMD EPYC).", "r²SCAN single point with band energies, 2 runs (8 atoms, 36 k-points): 8 s (bands at 3 k-points) and 14 s (bands at 39 k-points) on 4 vCPUs (AMD EPYC).", "r²SCAN+SOC single point with band energies, 3 runs (8 atoms, 36 k-points): from 16 s (bands at 42 k-points) to 35 s (bands at 81 k-points) on 16 vCPUs (AMD EPYC), summing to 70 s.", "r²SCAN+SOC single point with band energies, 3 runs (8 atoms, 36 k-points): from 20 s (bands at 3 k-points) to 24 s (bands at 5 k-points) on 4 vCPUs (AMD EPYC), summing to 68 s.", "Gaussian-process model of a hybrid's correction to the bands, 3 runs: 1 s each on 4 vCPUs (AMD EPYC), summing to 3 s.", "HSE06+SOC single point with band energies, 2 runs (8 atoms, 16 k-points, light settings): 3.3 min (bands at 14 k-points) and 3.9 min (bands at 18 k-points) on 16 vCPUs (AMD EPYC).", "BoltzTraP2, band interpolation and Boltzmann transport (8 atoms, 18 bands, 119 irreducible k-points): 7 s on 4 vCPUs (AMD EPYC).", "BoltzTraP2, band interpolation and search for valleys (8 atoms, 18 bands, 119 irreducible k-points): 6 s on 4 vCPUs (AMD EPYC).", "Together these used 2.4 vCPU-hours."]}}